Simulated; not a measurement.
{"formula": "Ca2MgFeO6", "space_group": "C2/m", "property": "orbital make-up of the electronic states", "method": {"name": "r²SCAN+U (U = 2.5 eV on Fe), with Löwdin's projections of the states", "program": "our DFT code", "known_error": "In our tests on eleven compounds of Cr to Ni, VASP's U, which acts on other orbitals than our DFT code's, gave the d states 1 to 9 points more of the valence edge, in one made the lowest empty state another band's, and moved the d states' centre up by up to 0.4 eV and the anion's p down by up to 0.6 in the five where those were compared, while another choice of orbitals often changes a share by 10 to 60% of itself."}, "notes": ["Our DFT code projects the states on free atoms' orbitals, made orthogonal by Löwdin's method, and our own script averages over energy, so counts and shares are approximate.", "A shell's centre is the mean energy of the middle 80% of its filled states, over all its element's atoms, and its marks are the means around their 10% and 90% points. Its count includes its share of the bonds, so a formally empty shell has one too.", "What a shell has below the lowest energy that is counted, as in the 2s bands of N, O and F, is left out, so its count can be short.", "Energies are from the Fermi level, and states are counted down to −12 eV. A shell may have gaps between its marks, so its centre is a mean and needn't be a level. Weight in a distant band can pull a mark far out, and the centre too.", "The U lowers the filled states of the shell that it acts on and raises the empty ones, so these figures depend on its size.", "Densities of states are of both spins, and are converged to about 5%, except beside narrow peaks and in dips. Those at the Fermi level are averaged over about 0.1 eV, so beside a steep edge they take in its tail.", "The rest of the states lies in shells that aren't named, such as most elements' outer s, or in no orbital, as between the atoms. Most metals' empty p shells aren't projected on, so their neighbours' counts and shares take in part of that weight.", "The empty d shell of Ca is projected on for the shares, and not for the counts.", "The d shell of Ca is wide enough to take in part of the neighbours' states, so its weight at the Fermi level can be too high.", "The remaining notes are on the crystal's structure and ground state.", "r²SCAN+U can choose the wrong magnetic order, or give one to a crystal that really has none."], "caution": "The crystal's structure or ground state is in some doubt; see the notes after the results.", "values": {"filled_shells": {"Fe 3d": {"electrons_per_atom": 5.6, "centre_eV": -5.37, "lower_mark_eV": -6.7, "upper_mark_eV": -2.3}, "O 2p": {"electrons_per_atom": 5.1, "centre_eV": -2.18, "lower_mark_eV": -4.7, "upper_mark_eV": -0.5}}, "states_at_the_fermi_level_per_eV_per_atom": 0.41, "mean_states_per_eV_per_atom_in_ranges_from_the_fermi_level": {"−1.5 to 0 eV": 0.88, "−0.3 to 0 eV": 0.45, "0 to 0.3 eV": 0.31, "0 to 1.5 eV": 0.067}, "shares_at_the_fermi_level_percent": {"O 2p": 95, "Ca 3d": 3, "Fe 3d": 1, "the rest": 1}, "states_at_the_fermi_level_per_eV_per_atom_of_its_element": {"Ca 3d": 0.06, "Fe 3d": 0.025, "O 2p": 0.64}}, "structure": {"cell": {"a": 9.26, "b": 5.334, "c": 5.394, "beta": 125.38}, "sites": [["Ca", "4i", 0.2489, 0, 0.7428], ["Mg", "2a", 0, 0, 0], ["Fe", "2d", 0, 0.5, 0.5], ["O", "4i", 0.2629, 0, 0.1918], ["O", "8j", 0.0377, 0.26, 0.3015]], "relaxed_in": "r²SCAN+U (U = 2.5 eV on Fe)", "starting_structure": "a calculated one from the Alexandria database"}, "ground_state": {"method": "r²SCAN+U", "program": "our DFT code", "energy_above_hull_meV_per_atom": 109, "magnetic_order": "ferromagnetic"}, "notes_on_the_results": {"notes": ["Within 1.5 eV of the Fermi level the density of states, per eV and atom and averaged over about 0.1 eV, is highest (1.32) at −0.65 eV. It stays above half of that from −1.63 to −0.33 eV, which reaches beyond those 1.5 eV. Unaveraged, it is under 0.002, as in a gap or a very light band, from about +0.43 to +1.48 eV.", "The remaining notes are on the crystal's structure and ground state.", "The crystal's relaxation began in space group I4/m with 10 atoms in the primitive cell, and didn't keep that symmetry.", "The electrons with a U may settle in several states, and this is the lowest that a search found in this cell.", "The ground state's Fermi level lies about 0.4 eV below a gap of about 1.0 eV, with 1 hole between them for every 10 atoms.", "The crystal comes out as a metal with its U, which suits insulators: a U favours moments, and an order of charges or orbitals that would open a gap can be missed."]}, "run_times": {"this_property": ["Our DFT code, r²SCAN+U single point with density of states, 2 runs (40 atoms, 192 k-points, 784-point k-mesh for the density of states, spin-polarised): 13 to 18 min each on 16 vCPUs (AMD EPYC).", "Of these, the runs added for the analysis of the shells (methods run: r²SCAN+U) used 3.4 vCPU-hours.", "Of these, the runs added for the analysis of the Fermi level (methods run: r²SCAN+U) used 4.9 vCPU-hours.", "A calculation may also rest on runs that weren't added for it."]}}